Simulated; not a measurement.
{"formula": "Ti2Ta3B6", "space_group": "Cmmm", "property": "electric field gradients and quadrupole couplings", "method": {"name": "r²SCAN", "program": "dft", "known_error": "In our tests on 74 crystals, 83 quadrupole couplings of various elements lay typically 10% from the measured ones, and within 25% four times in five, though small ones can be far off."}, "notes": ["The gradients are for atoms at rest. Vzz is the tensor's principal value of largest size. A coupling is the size of eQVzz/h, for the isotope's tabulated quadrupole moment Q (Stone, IAEA, INDC(NDS)-0833, 2021). A site's number counts its element's sites in the structure's order.", "Spin–orbit coupling is left out, which can move the gradients at and beside Ta. In our tests it moved some heavy elements' by next to nothing, and Bi's in Bi₂Se₃ by over half."], "caution": "Some of these results are doubtful; see the notes after them.", "structure": {"cell": {"a": 3.092, "b": 22.497, "c": 3.27}, "sites": [["Ti", "4i", 0, 0.3864, 0], ["Ta", "2a", 0, 0, 0], ["Ta", "4j", 0, 0.1931, 0.5], ["B", "4i", 0, 0.2727, 0], ["B", "4j", 0, 0.0822, 0.5], ["B", "4j", 0, 0.4597, 0.5]], "relaxed_in": "r²SCAN", "starting_structure": "a calculated one from the Open Quantum Materials Database"}, "values": {"sites": {"Ti": {"Vzz_1e21_V_per_m2": -1.15, "asymmetry": 0.67, "isotope": "49Ti", "quadrupole_coupling_size_MHz": 6.87, "highest_NQR_line_MHz": 1.4}, "Ta1": {"Vzz_1e21_V_per_m2": 12.5, "asymmetry": 0.73, "isotope": "181Ta", "quadrupole_coupling_size_MHz": 958, "highest_NQR_line_MHz": 194}, "Ta2": {"Vzz_1e21_V_per_m2": 8.17, "asymmetry": 0.59, "isotope": "181Ta", "quadrupole_coupling_size_MHz": 626, "highest_NQR_line_MHz": 129}, "B1": {"Vzz_1e21_V_per_m2": -0.31, "asymmetry": 0.41, "Vzz_axis": "along c", "isotope": "11B", "quadrupole_coupling_size_MHz": 0.302, "highest_NQR_line_MHz": 0.155}, "B2": {"Vzz_1e21_V_per_m2": -0.08, "asymmetry": 0.06, "Vzz_axis": "along c", "isotope": "11B", "quadrupole_coupling_size_MHz": 0.078, "highest_NQR_line_MHz": 0.039}, "B3": {"Vzz_1e21_V_per_m2": 0.08, "asymmetry": 0.12, "Vzz_axis": "along a", "isotope": "11B", "quadrupole_coupling_size_MHz": 0.079, "highest_NQR_line_MHz": 0.039}}}, "ground_state": {"method": "r²SCAN", "program": "dft", "energy_above_hull_meV_per_atom": 26, "magnetic_order": "none"}, "notes_on_the_results": {"notes": ["By Löwdin's projections, B1's p orbital along the axis of Vzz holds 0.95 electrons, and the two across it 0.88 each on average; B2's p orbital along the axis of Vzz holds 0.94 electrons, and the two across it 0.89 each on average; B3's p orbital along the axis of Vzz holds 0.86 electrons, and the two across it 0.90 each on average. These counts move charge from anions to cations, so they compare only between sites with like neighbours, and to about 0.03 electron. In our tests an imbalance of under 0.2 electron followed the gradient poorly.", "At Ti, Ta1 and Ta2, a coarser mesh of k-points may change the gradient by up to a quarter, or by 0.04 × 10²¹ V/m² where it is small."]}, "run_times": {"this_property": ["r²SCAN single point with electric field gradients, 2 runs (11 atoms): 7 s (960 k-points) and 14 s (2,375 k-points) on 16 vCPUs (AMD EPYC).", "r²SCAN single point (11 atoms, 960 k-points): 8 s on 16 vCPUs (AMD EPYC).", "Together these used 7.7 vCPU-minutes."]}}